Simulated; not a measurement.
{"fragment": "NH2", "formula": "H2N", "covered_by": "CH2CHCH2*, 3 in the cell, or 2.9 a nm²", "face": "Ru(0001)", "about": "Part of a network of reactions for the thermal atomic layer deposition of Ru on itself. The slab was cut from the crystal at rev-vdW-DF2's lattice (a = 2.711, c = 4.276 Å), and is 6.4 Å thick, with its lowest 50% of atoms held. In rev-vdW-DF2's tests of this slab with Cl, CO and an adatom, a finer k-mesh than the energies' moved an energy of adsorption by up to 0.01 eV (0.5%), a wider cell (where the site was the same) by 0.01 eV (0.6%), and more held layers by 0.07 eV (3.3%), where the percentages are of those energies' mean size.", "method": "Plane-wave PAW DFT in our DFT code. rev-vdW-DF2 made the structures and vibrations, from starts that learned potentials proposed, and r²SCAN+rVV10, optB88-vdW and RPBE are single points on those structures. optB88-vdW is close kin to rev-vdW-DF2, so their agreement shows little. RPBE has no dispersion, so it binds large fragments too weakly, to the slab and to each other. A star marks what is adsorbed. Energies are electronic, with no zero-point energy unless they say so. PET-MAD ran with D3 dispersion. The slab is Ru64, with its lowest 32 atoms held, in a cell of 1.02 nm² by 22.5 Å, with a dipole correction. Its k-mesh is 2×2 shifted for structures and 3×3 shifted for energies, which are extrapolated from a Gaussian smearing of 0.2 eV. Each energy had a search for lower electronic states. rev-vdW-DF2's also tested for a magnet, and the other methods have spin only where it found one. In a bond or a structure the slab's atoms are marked (s) and the layer's (l), and z is from the slab's highest atom under the layer alone. Atoms count as bonded within 1.22 times the sum of their covalent radii plus 0.1 Å, and hollows of different stacking aren't told apart. Wavenumbers are with the slab held still, so by the reduced mass the stretch of a bond to one of its atoms is too low, by up to about half where that atom is much the lighter. The layer is held still too, so the stretch of a heavy atom's bond to one of its light atoms can be several times too low. The layer's copies are spectators, and whatever the equation names is added to them. Every structure has that same count, which stay whole on the slab but are arranged anew, and its energy is taken against the layer alone, as its own search arranged it, which needn't be the lowest way. What is added can squeeze the spectators into the rest of a small cell, which can cost more than on a wide face at this coverage. Only a metal atom that is added, bare or in a complex, may bond to spectators, and not if one of its ligands is their like. Any other bond to one counts as another species, and so as another step. Whether such a layer would form, or last at a process's temperature, isn't tested here.", "the_layer_alone_in_rev-vdW-DF2": {"copies_by_their_bonds": {"C to 1 Ru (×3)": 2, "C to 1 Ru; C to 2 Ru (×2)": 1}}, "known_errors": ["Against 9 binding energies of H, O and small molecules on Ru, Rh and Ir, derived from measurements, the mean absolute error was 0.33 eV (29% of the mean size) in rev-vdW-DF2, 0.49 (43%) in r²SCAN+rVV10, 0.33 (29%) in optB88-vdW and 0.29 (25%) in RPBE. In rev-vdW-DF2, all of them were too strong. RPBE's error is mostly that of NH₃ and two alkanes, which it binds too weakly or not at all. In rev-vdW-DF2, 7 differences between them of over 0.2 eV (0.61 on average) were 25% off, and 100% had the right sign. So rev-vdW-DF2 missed our pass mark (0.2 eV and 25%, with differences under 50% off and 85% right in sign). Trends between faces are barely tested. No measured case had a halogen, a precursor or a large ligand, or was on Mo or a compound.", "That check is of clean faces. Among spectators only two values were checked, water's binding among O on Ru and CO's barrier to burning among O on Rh (with 0.44 of a layer, against the measured 0.5), and the mean absolute error was 0.18 eV (20% of the mean size) in rev-vdW-DF2, 0.33 (37%) in r²SCAN+rVV10, 0.18 (21%) in optB88-vdW and 0.27 (30%) in RPBE. These are too few for a pass.", "A lower arrangement may exist. A fragment that is no step's reactant has seldom had such a start.", "Of 161 random states and tops on covered faces, a search twice as long from another seed found one lower by over 0.1 eV for 29 (18%), by 1.12 eV at most, and only a higher one for 25. It found one for 1 of the 2 that had none.", "In 14 random cases with no spin in the narrower cells, VASP's r²SCAN+rVV10 gave the saddles' heights over their two ends within 0.008 eV of this program's on average (1.0% of their mean size), and 0.04 eV at worst."], "search": "The learned potential PET-MAD relaxed 72 starts, and then 32 changes to the lowest. Some were set aside, as a spectator broke up (9 starts); it bonded to a spectator (4 starts). Another learned potential relaxed the lowest again. DFT relaxed 4 of the proposed structures.", "reaction": "NH3(g) → NH2* + 0.5 H2(g)", "its_energy_eV": {"covered": {"rev-vdW-DF2": -0.61, "r²SCAN+rVV10": -0.69, "optB88-vdW": -0.58, "RPBE": 0.14, "range": "0.83 eV, 164% of their mean size (0.11 eV without RPBE)", "signs": "differ, but only by RPBE's"}, "clean": {"rev-vdW-DF2": -0.75, "r²SCAN+rVV10": -0.81, "optB88-vdW": -0.73, "RPBE": -0.18}}, "rise_from_the_clean_face_eV": {"rev-vdW-DF2": 0.14, "r²SCAN+rVV10": 0.12, "optB88-vdW": 0.15, "RPBE": 0.32, "range": "0.20 eV, 110% of their mean size (0.03 eV without RPBE)", "signs": "agree"}, "in_rev-vdW-DF2": {"bonded": "N to 2 Ru", "bonded_on_the_clean_face": "N to 2 Ru", "bonds_to_the_slab_Å": {"N1–Ru(s)": [2.12, 2.14]}, "own_bonds_Å": {"N1–H2": 1.02, "N1–H3": 1.02}, "bader_charge_e": -0.38, "bader_charges_e": {"N1": -1.06, "H2": 0.34, "H3": 0.34}, "work_function_eV": {"the_layer_alone": 3.92, "with_it": 3.73}, "wavenumbers_cm-1": "198 285 458 600 624 663 1492 3320 3403", "to_the_nearest_spectators_Å": ["H3–H(l) 2.07", "H2–H(l) 2.16", "N1–H(l) 3.73"], "structure_Å": "N1 0.00 0.00 1.67; H2 -0.02 0.85 2.24; H3 -0.03 -0.80 2.31; Ru(s) -1.30 -0.02 -0.01; Ru(s) 1.29 -0.02 -0.03; H(l) 0.34 -2.82 2.07; H(l) 1.71 2.10 2.58; H(l) -3.54 -0.65 2.62"}, "run_times": ["a search for a fragment's layers with the learned potential PET-MAD (136 atoms): 3,846 s on 16 vCPUs (AMD EPYC).", "anneals by molecular dynamics, and relaxations with a learned potential, and not DFT (88 atoms): 125 s on one shared H100.", "relaxations with a learned potential, and not DFT, 2 runs (88 to 91 atoms): 1 to 2 s each on one shared H100.", "rev-vdW-DF2 relaxation of a slab in our DFT code, 8 runs (88 to 91 atoms): 64 to 194 s each on 16 vCPUs (AMD EPYC, Intel Xeon).", "rev-vdW-DF2 single point on a slab in our DFT code, with a search for lower electronic states, 4 runs (88 to 91 atoms): 33 to 490 s each on 16 vCPUs (AMD EPYC).", "a search for a fragment's poses with the learned potential PET-MAD (67 atoms): 60 s on 16 vCPUs (AMD EPYC).", "a search for a fragment's poses among spectators with the learned potential PET-MAD (91 atoms): 264 s on 16 vCPUs (AMD EPYC).", "r²SCAN+rVV10 single point on a slab in our DFT code, with a search for lower electronic states, 2 runs (88 to 91 atoms): 179 to 241 s each on 16 vCPUs (Intel Xeon).", "optB88-vdW single point on a slab in our DFT code, with a search for lower electronic states, 2 runs (88 to 91 atoms): 106 to 207 s each on 16 vCPUs (Intel Xeon).", "RPBE single point on a slab in our DFT code, with a search for lower electronic states, 2 runs (88 to 91 atoms): 59 to 78 s each on 16 vCPUs (AMD EPYC, Intel Xeon).", "rev-vdW-DF2 force constants of an adsorbate by finite differences in our DFT code (91 atoms): 324 s on 16 vCPUs (Intel Xeon)."]}